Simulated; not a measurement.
{"formula": "LiInSiF6", "space_group": "P312", "property": "band gap", "method": {"name": "HSE06, without phonons or spin–orbit coupling, but for the values that name the coupling", "program": "dft"}, "notes": ["HSE06's band edges were sought on its k-mesh, at points where the ground state's bands lie at or near their edges, and where its own levels pointed to a narrower gap. So a place that symmetry doesn't fix is usually taken from those bands, and is only rough.", "Coordinates of k are in the reciprocal axes of the conventional cell."], "values": {"band_gap_eV": 4.87, "gap_type": "indirect", "valence_top_at": "near k = (0.33, 0.33, 0.18)", "conduction_bottom_at": "M", "least_direct_gap_eV": 5.07, "least_direct_gap_at": "M", "band_gap_with_spin_orbit_eV": 4.84}, "structure": {"cell": {"a": 4.987, "c": 6.007}, "sites": [["Li", "1a", 0, 0, 0], ["In", "1d", "1/3", "2/3", 0.5], ["Si", "1e", "2/3", "1/3", 0], ["F", "6l", 0.3799, 0.0628, 0.838]], "relaxed_in": "r²SCAN", "starting_structure": "a calculated one from the Alexandria database"}, "ground_state": {"method": "r²SCAN", "program": "dft", "energy_above_hull_meV_per_atom": 23, "band_gap_eV": 4.15, "magnetic_order": "none"}, "notes_on_the_results": {"notes": ["The gap with spin–orbit coupling is HSE06's, less the 0.03 eV that the coupling takes from the gap in r²SCAN on this structure."], "on_the_method": {"known_error": "In our tests on ten ionic halides to which it gave 4 to 6 eV, HSE06 was 1.1 to 2.6 eV narrower than the measured band gap."}}, "run_times": {"this_property": ["HSE06 single point with band energies (9 atoms, 48 k-points, bands at 3 k-points): 17 s on 16 vCPUs (Intel Xeon).", "r²SCAN+SOC single point with band energies (9 atoms, 81 k-points, with a search for the band edges over many further k-points): 20 s on 16 vCPUs (Intel Xeon).", "Together these used 9.9 vCPU-minutes.", "Of these, the runs added for a study of the band edges with spin–orbit coupling (methods run: r²SCAN+SOC) used 5.3 vCPU-minutes.", "A calculation may also rest on runs that weren't added for it."]}}